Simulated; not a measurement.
{"material": "amorphous As₂₃Si₁₆Sb₁₂Te₄₄.₁Se₄.₉", "family": "chalcogenide glasses", "design": {"Ge": 0, "As": 23, "Sb": 12, "Si": 16, "Ga": 0, "chalcogens": {"Te": 90, "Se": 10}}, "nominal_atomic_percent": {"As": 23, "Si": 16, "Sb": 12, "Te": 44.1, "Se": 4.9}, "method": "A learned potential (a NEP fitted to r²SCAN-D3) cooled 16 melts of about 400 atoms from 1400 K at 0.5 K/ps in LAMMPS. The melts were cooled under 0.1 GPa, which was then released. The densities and neighbours are the potential's, at 300 K, over the 16 that stayed amorphous. The mean coordination counts an atom's neighbours, which lie within 1.18 times the sum of the covalent radii. The neighbours are counted in the same way. The rest are means over small cells, which the potential quenched faster. r²SCAN-D3 in the DFT code relaxed the atoms without spin, in a cell whose volume the potential had set, and HSE06 was run on the result. A gap lies between a cell's highest filled and lowest empty levels at Γ. The gap without tail states leaves about four orbitals per hundred atoms out of each band. The formation energy is from the elements' crystals, with no correction. The quench is many orders of magnitude faster than any real melt's, and the glass has no hydrogen or pores, so a deposited film may be denser or lighter. This composition may crystallise or unmix when it is really melted. In tests r²SCAN-D3 lowered the potential's resting cells by 20 to 75 meV/atom, so the potential's structures are approximate. No glass with Sb and without Ge was compared with measurements. In such selenides this potential has given Sb four Se at 2.72 Å, where measured Ge–Ga–Sb–Se glasses have three at 2.58 Å, so this network may be its artefact.", "check_against_measurements": {"summary": "This method's density was compared with 44 bulk chalcogenide glasses. It was 5% low on average and 12% low at worst, and a change between any two was off by 4.4% (root mean square). Between like glasses of one series it did no better than keeping the volume of an atom constant. The error follows the composition, for a reason that is unchecked. Ge–As–Se glasses with at most 25% Ge and at least 60% Se were 6 to 10% too light and GeS₂ 12%, while selenides with 33 to 40% Ge were within 2%, glasses with Ga within about 3%, and tellurides 0 to 5% too light. The number density is the same quantity over the known mean mass, so it has the same errors. No deposited film was compared, and nor was any gap, formation energy or coordination number.", "properties": {"density": {"bar": "met", "least_change_taken_as_resolved": "13%"}, "number density": {"bar": "met", "least_change_taken_as_resolved": "13%"}}}, "density_g_per_cm3": {"mean": 4.867, "standard_error": 0.008}, "atoms_per_nm3": {"mean": 30.379, "standard_error": 0.051}, "mean_coordination": {"mean": 2.783, "standard_error": 0.005}, "formation_energy_ev_per_atom": {"mean": 0.012, "standard_error": 0.005}, "r2scan_gap_ev": {"mean": 0.643, "standard_error": 0.058}, "r2scan_gap_without_tail_states_ev": {"mean": 1.258, "standard_error": 0.02}, "hse06_gap_ev": {"mean": 0.907, "standard_error": 0.074}, "hse06_gap_without_tail_states_ev": {"mean": 1.616, "standard_error": 0.021}, "each_glass_density_g_per_cm3": [4.855, 4.889, 4.872, 4.809, 4.833, 4.925, 4.898, 4.851, 4.878, 4.864, 4.845, 4.916, 4.911, 4.831, 4.849, 4.847], "neighbours": {"As": {"As": {"number": 1.027, "distance_angstrom": 2.506}, "Sb": {"number": 0.27, "distance_angstrom": 2.752}, "Si": {"number": 0.872, "distance_angstrom": 2.402}, "Se": {"number": 0.031, "distance_angstrom": 2.458}, "Te": {"number": 0.835, "distance_angstrom": 2.672}}, "Sb": {"As": {"number": 0.517, "distance_angstrom": 2.752}, "Sb": {"number": 0.104, "distance_angstrom": 2.971}, "Si": {"number": 0.064, "distance_angstrom": 2.642}, "Se": {"number": 0.141, "distance_angstrom": 2.697}, "Te": {"number": 2.564, "distance_angstrom": 2.928}}, "Si": {"As": {"number": 1.254, "distance_angstrom": 2.402}, "Sb": {"number": 0.048, "distance_angstrom": 2.642}, "Si": {"number": 0.195, "distance_angstrom": 2.359}, "Se": {"number": 0.462, "distance_angstrom": 2.306}, "Te": {"number": 2.041, "distance_angstrom": 2.543}}, "Se": {"As": {"number": 0.143, "distance_angstrom": 2.458}, "Sb": {"number": 0.344, "distance_angstrom": 2.697}, "Si": {"number": 1.506, "distance_angstrom": 2.306}, "Te": {"number": 0.016, "distance_angstrom": 2.853}}, "Te": {"As": {"number": 0.435, "distance_angstrom": 2.672}, "Sb": {"number": 0.697, "distance_angstrom": 2.928}, "Si": {"number": 0.74, "distance_angstrom": 2.543}, "Se": {"number": 0.002, "distance_angstrom": 2.853}, "Te": {"number": 0.257, "distance_angstrom": 2.894}}}, "small_cells": {"asked": 6, "relaxed": 6, "with_hse06": 6, "whose_relaxation_ended_early": 0, "with_crystalline_order": 0}, "run_times": ["a learned potential's quench at 0.5 K/ps in LAMMPS, 4 melts to a run, 4 runs (399 to 401 atoms): 4,347 to 6,270 s each on 4 vCPUs (AMD EPYC, Intel Xeon).", "a learned potential's quench of 6 small cells in LAMMPS (80 atoms): 188 s on 4 vCPUs (AMD EPYC).", "r²SCAN-D3 relaxation, 6 runs (79 to 81 atoms): 113 to 401 s each on 16 vCPUs (AMD EPYC, Intel Xeon).", "r²SCAN-D3 single point, 6 runs (79 to 81 atoms): 9 to 27 s each on 16 vCPUs (AMD EPYC, Intel Xeon).", "HSE06 single point, 6 runs (79 to 81 atoms): 27 to 50 s each on 16 vCPUs (AMD EPYC, Intel Xeon)."]}